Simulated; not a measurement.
{"formula": "ScInTe3", "space_group": "Cmc2_1", "property": "point defect", "of": {"defect": "Pm on In's site"}, "method": {"name": "r²SCAN+rVV10 supercell at one k-point, searched from several starting structures in PBEsol, corrected for its size, and set against HSE06's band edges, with the 4f electrons of Pm held in the core, as many as Pm³⁺ has", "program": "VASP 6.6.1, with our DFT code for the band edges and the permittivity, and pydefect 0.10.1 for the correction", "known_error": "This sort of defect wasn't checked systematically, but donors' levels deeper than 0.1 eV were 0.4 eV from measured ones on average, and anion vacancies' 0.6 eV; any level at which the 4f shell of Pm gains or loses an electron is missing, and so is any charge that needs one; formation energies were 0.5 eV off for Schottky and Frenkel pairs, nearly all in halides, and a like calculation of neutral oxygen vacancies was 0.8 eV off."}, "notes": ["Charges from +2 to −2 were calculated, in a supercell of 50 atoms whose images lie 11.1 Å apart. There, at one mean-value k-point, away from Γ, VASP relaxed 15 defect structures with PBEsol, and then, with r²SCAN+rVV10, the best at each charge that the defect held. A relaxation stops, often at its first step in the second functional, once it is predicted to gain under 4 meV more in the first or 8 meV in the second, and that gain is counted. One that runs out of steps may have up to 50 meV left. The size correction (after Kumagai and Oba) uses a static permittivity of 9.3 to 18.2 by axis.", "The 4f electrons of Pm are held in the core, so any band edge, level or trapping that they would bring is left out.", "An electron that might trap itself beside it wasn't sought. Only the nearest neighbours are listed, so longer bonds may be left out.", "The remaining notes are on the crystal's structure and ground state.", "Without spin–orbit coupling, a narrow gap in r²SCAN+rVV10 of a compound of Sb, Te, Hg or Tl can be too wide as well as too narrow.", "With spin–orbit coupling a gap in r²SCAN+rVV10 is usually too narrow, so it needn't be nearer the real one than the gap without."], "structure": {"cell": {"a": 4.281, "b": 21.829, "c": 7.065}, "sites": [["Sc", "4a", 0, 0.1675, 0], ["In", "4a", 0, 0.3809, 0.0804], ["Te", "4a", 0, 0.0582, 0.7542], ["Te", "4a", 0, 0.2683, 0.2816], ["Te", "4a", 0, 0.3964, 0.695]], "relaxed_in": "r²SCAN+rVV10", "starting_structure": "a calculated one from the Alexandria database"}, "values": {"host_band_gap_eV": 1.16, "stable_charges": [0], "transition_levels": [], "formation_energy_with_fermi_level_at_valence_band_top_eV": {"0": 1.09}, "formation_energy_with_fermi_level_in_mid_gap_eV": 1.09, "growth_for_these_energies": {"favours_the_defect": "most", "chemical_potentials_from_elements_at_0_K_eV": {"Pm": -4.02, "In": -0.74}, "in_equilibrium_with": ["the phases into which the crystal would decompose, in its place", "solid In₂Te₃ from our own calculations", "solid Pm₂Te₃ (structure by analogy)"]}}, "ground_state": {"method": "r²SCAN+rVV10", "program": "our DFT code", "energy_above_hull_meV_per_atom": 18, "magnetic_order": "none"}, "notes_on_the_results": {"notes": ["Aligned by the mean electrostatic potential, HSE06's valence-band top lies 0.19 eV below r²SCAN+rVV10's, and its conduction-band bottom 0.23 eV above r²SCAN+rVV10's, whose gap is 0.74 eV with the supercell's settings. These values leave out spin–orbit coupling, which narrows the ground state's gap by 0.27 eV. Unless it is said below, a deep level stays put while those edges move, so its depth changes by that edge's shift.", "The defect is neutral at every Fermi level, with no level in the gap.", "At a charge of 0, it has 6 Te at 2.99 to 3.48 Å, where In had 4 Te at 2.74 to 2.84 Å, and lies 1.0 Å off the site.", "These energies put the crystal 18 meV per atom above its competing phases of other formulas, which is within the functional's error, so it is taken as level with them, which narrows the chemical potentials' range or fixes them."]}, "run_times": {"this_property": ["Our DFT code, r²SCAN single point, 2 runs (10 atoms): 9 s (36 k-points) and 17 s (120 k-points) on 4 vCPUs (AMD EPYC 9R45).", "Our DFT code, r²SCAN single point with band energies (10 atoms, 60 k-points, bands at 103 k-points): 14 s on 16 vCPUs (AMD EPYC).", "Our DFT code, r²SCAN single point with band energies, 2 runs (10 atoms): 17 s (60 k-points, bands at 16 k-points) and 19 s (80 k-points, bands at 4 k-points) on 4 vCPUs.", "Our DFT code, HSE06 single point (10 atoms, 80 k-points): 1.8 min on 32 vCPUs (AMD EPYC).", "Our DFT code, r²SCAN DFPT Γ-point phonons, permittivity and Born charges with their ground state (10 atoms, 60 k-points, 240-point k-mesh for the density and further k-points of its own for the field's response): 16 min on 4 vCPUs (Intel Xeon Platinum 8488C).", "pydefect, finite-size charge corrections, 12 runs: 1 to 2 s each on 4 vCPUs (AMD EPYC), summing to 23 s.", "Its runs, timed or not, include those on the perfect crystal, and any on an element, but not those behind its hull of competing phases."]}}